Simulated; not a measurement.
{"formula": "ScRuIrAl", "space_group": "F-43m", "property": "orbital make-up of the electronic states", "method": {"name": "r²SCAN, with Löwdin's projections of the states", "program": "our DFT code", "known_error": "In our tests on 61 crystals, our DFT code and VASP agreed within 0.05 eV on a centre and 1 point on a share nine times in ten, but another choice of orbitals often changes a share by 10 to 60% of itself, and typically moves a centre by 0.1 eV, or by 0.3 for an early metal's d and 0.7 for a metal's p."}, "notes": ["Our DFT code projects the states on free atoms' orbitals, made orthogonal by Löwdin's method, and our own script averages over energy, so counts and shares are approximate.", "A shell's centre is the mean energy of the middle 80% of its filled states, over all its element's atoms, and its marks are the means around their 10% and 90% points. Its count includes its share of the bonds, so a formally empty shell has one too.", "Energies are from the Fermi level, and states are counted down to −12 eV, or −17 for Sc 3d and Al 3p. A shell may have gaps between its marks, so its centre is a mean and needn't be a level. Weight in a distant band can pull a mark far out, and the centre too.", "Densities of states are of both spins, and are converged to about 5%, except beside narrow peaks and in dips. Those at the Fermi level are averaged over about 0.1 eV, so beside a steep edge they take in its tail.", "The rest of the states lies in shells that aren't named, such as most elements' outer s, or in no orbital, as between the atoms. Most metals' empty p shells aren't projected on, so their neighbours' counts and shares take in part of that weight.", "The d shell of Sc is wide enough to take in part of the neighbours' states, so its weight in the filled states and at the Fermi level can be too high.", "These states are calculated without spin–orbit coupling, which would split Ir 5d."], "structure": {"cell": {"a": 6.194}, "sites": [["Sc", "4a", 0, 0, 0], ["Ru", "4c", 0.25, 0.25, 0.25], ["Ir", "4d", 0.75, 0.75, 0.75], ["Al", "4b", 0.5, 0.5, 0.5]], "relaxed_in": "r²SCAN", "starting_structure": "a calculated one from the Alexandria database"}, "values": {"filled_shells": {"Sc 3d": {"electrons_per_atom": 1.9, "centre_eV": -2.48, "lower_mark_eV": -5.1, "upper_mark_eV": -0.5}, "Ru 4d": {"electrons_per_atom": 7.6, "centre_eV": -1.74, "lower_mark_eV": -4.0, "upper_mark_eV": -0.5}, "Ir 5d": {"electrons_per_atom": 8.1, "centre_eV": -2.61, "lower_mark_eV": -4.2, "upper_mark_eV": -0.9}, "Al 3p": {"electrons_per_atom": 2.1, "centre_eV": -3.32, "lower_mark_eV": -5.3, "upper_mark_eV": -0.9}}, "states_at_the_fermi_level_per_eV_per_atom": 0.63, "mean_states_per_eV_per_atom_in_ranges_from_the_fermi_level": {"−1.5 to 0 eV": 1.2, "−0.3 to 0 eV": 0.8, "0 to 0.3 eV": 0.54, "0 to 1.5 eV": 0.18}, "shares_at_the_fermi_level_percent": {"Ru 4d": 35, "Sc 3d": 17, "Al 3p": 16, "Ir 5d": 15, "the rest": 17}, "states_at_the_fermi_level_per_eV_per_atom_of_its_element": {"Sc 3d": 0.42, "Ru 4d": 0.87, "Ir 5d": 0.38, "Al 3p": 0.41}}, "ground_state": {"method": "r²SCAN", "program": "our DFT code", "energy_above_hull_meV_per_atom": 51, "magnetic_order": "none"}, "notes_on_the_results": {"notes": ["Within 1.5 eV of the Fermi level the density of states, per eV and atom and averaged over about 0.1 eV, is highest (1.88) at −1.10 eV. It stays above half of that from −1.83 to −0.63 eV, which reaches beyond those 1.5 eV. Within 1.5 eV of the Fermi level it is lowest (0.017) at +1.15 eV."]}, "run_times": {"this_property": ["Our DFT code, r²SCAN single point with density of states (4 atoms, 10×10×10 k-mesh, 18×18×18 k-mesh for the density of states): 15 s on 4 vCPUs (AMD EPYC)."]}}